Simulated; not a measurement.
{"formula": "Mg2TiPt3", "space_group": "P4/mmm", "property": "magnetic ground state among collinear orders", "method": {"name": "r²SCAN", "program": "dft", "known_error": "On metals with no moment on V to Ni or in an f shell in our tests, it told rightly whether a magnet has a net moment or is an antiferromagnet in 4 of 7, gave moments to 7 of 18 that have no magnetic order, and made weak magnets' moments several times too large. Its competing phases and elements may have used any of our builds. Put on one zero, their energies agreed within 0.13 meV per atom in nine of ten, but about one magnetic run in fifty ended in another state."}, "notes": ["The moments are spins alone, and a site's is that within a sphere whose radius is about 0.4 of its atom's shortest bond.", "The values with spin–orbit coupling rest on a further run, with no atom moved and the spins started along c. All the others leave it out.", "The polarisation is averaged over about 0.1 eV.", "r²SCAN can give a metal moments that are too large, or that the real one lacks, and can choose the wrong order."], "caution": "Some of these results are doubtful; see the notes after them.", "structure": {"cell": {"a": 2.931, "c": 10.815}, "sites": [["Mg", "2g", 0, 0, 0.3374], ["Ti", "1a", 0, 0, 0], ["Pt", "1d", 0.5, 0.5, 0.5], ["Pt", "2h", 0.5, 0.5, 0.1644]], "relaxed_in": "r²SCAN", "starting_structure": "a calculated one from the Alexandria database"}, "values": {"magnetic_order": "ferromagnetic", "kind_of_order_is_decided_in_this_method": false, "net_moment_μB_per_formula_unit": 0.66, "magnetisation_T": 0.082, "site_moments_μB": {"Ti": 0.52}, "spin_polarisation_at_fermi_level_percent": 26, "with_spin_orbit": {"sizes_of_spin_moments_μB": {"Ti": 0.53}, "net_spin_moment_μB_per_formula_unit": 0.67}, "without_it_on_the_same_k_points": {"sizes_of_spin_moments_μB": {"Ti": 0.52}, "net_spin_moment_μB_per_formula_unit": 0.64}, "list_of_orders": [{"order": "spins opposed in none of the Ti–Ti pairs at 2.94 Å and all at 10.78 Å", "energy_meV_per_magnetic_atom": -3.3}, {"order": "spins opposed in none of the Ti–Ti pairs at 2.94 Å and half at 10.78 Å", "energy_meV_per_magnetic_atom": -0.8}, {"order": "parallel spins", "energy_meV_per_magnetic_atom": 0}, {"order": "spins opposed in 1/4 of the Ti–Ti pairs at 2.94 Å and all at 10.78 Å", "energy_meV_per_magnetic_atom": 26}]}, "ground_state": {"method": "r²SCAN", "program": "dft", "energy_above_hull_meV_per_atom": 9}, "notes_on_the_results": {"notes": ["By their coarse meshes of k-points, the list's energies can be several meV off.", "The magnetic order is undecided, since the lowest states are too close to rank with confidence. One of them has opposed spins and no net moment, and the values are for another.", "No state is clearly lower than this one, of those found from 11 collinear starts. The list's distances and energies, per Ti, are from rougher runs with fewer k-points, on the structure relaxed from parallel spins. With the two compared states relaxed and with the full k-points, the best other state lies 0.3 meV per Ti lower. That is so slight that parallel spins are shown by convention. The list leaves out further states, from +26 up."]}}